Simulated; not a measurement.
{"formula": "Sc3CrC4", "space_group": "Immm", "property": "magnetic ground state among collinear orders", "method": {"name": "r²SCAN", "program": "dft", "known_error": "On metals of V to Ni other than oxides and halides in our tests, it told rightly whether a magnet has a net moment or is an antiferromagnet in 82 of 96, made strong magnets' net moments 14% too large on average, and gave moments to 13 of 22 that have no magnetic order. Its competing phases and elements may have used one too. Put on one zero, their energies agreed within 0.13 meV per atom in nine of ten, but about one magnetic run in fifty ended in another state."}, "notes": ["The moments are spins alone, and a site's is that within a sphere whose radius is about 0.4 of its atom's shortest bond.", "Plain r²SCAN's moments in the antiferromagnetic metals that we tested were about right where the measured ones are large, but 1 to 2 μB too high where those are about 2 μB or less. Plain r²SCAN also gives moments, small or large, to many metals that have no magnetic order."], "caution": "Some of these results are doubtful; see the notes after them.", "values": {"magnetic_order": "antiferromagnetic", "kind_of_order_is_decided_in_this_method": true, "net_moment_μB_per_formula_unit": 0.0, "site_moments_μB": {"Cr": [2.26, -2.26], "C": [0.06, -0.06]}, "list_of_orders": [{"order": "the ground state's order (spins opposed in all of the Cr–Cr pairs at 3.40 Å, none at 4.44 Å and half at 6.69 Å)", "energy_meV_per_magnetic_atom": -266}, {"order": "spins opposed in half of the Cr–Cr pairs at 3.40 Å, none at 4.44 Å and 3/4 at 6.69 Å", "energy_meV_per_magnetic_atom": -128}, {"order": "spins opposed in half of the Cr–Cr pairs at 3.40 Å, half at 4.44 Å and 1/4 at 6.69 Å", "energy_meV_per_magnetic_atom": -46}, {"order": "spins opposed in none of the Cr–Cr pairs at 3.40 Å, none at 4.44 Å and all at 6.69 Å (1.8 μB on Cr)", "energy_meV_per_magnetic_atom": -4.9}, {"order": "parallel spins (1.7 μB on Cr)", "energy_meV_per_magnetic_atom": 0}]}, "structure": {"cell": {"a": 3.408, "b": 4.453, "c": 12.168}, "sites": [["Sc", "2a", 0, 0, 0], ["Sc", "4j", 0.5, 0, 0.3089], ["Cr", "2c", 0.5, 0.5, 0], ["C", "8l", 0, 0.3366, 0.3741]], "relaxed_in": "r²SCAN", "starting_structure": "a calculated one, made by putting other elements into a structure from the Materials Project or the Crystallography Open Database and relaxing it with the learned potential PET-OMat"}, "ground_state": {"method": "r²SCAN", "program": "dft", "energy_above_hull_meV_per_atom": 0}, "notes_on_the_results": {"notes": ["By their coarse meshes of k-points, the list's energies can be several meV off.", "Spins are opposed in all of the Cr–Cr pairs at 3.41 Å and in none at 4.45 Å. The spins form alternating (101) layers, 3.3 Å apart.", "This is the lowest state found from 13 collinear starts. The list's distances and energies, per Cr, are from rougher runs with fewer k-points, on the structure relaxed from parallel spins. With the two compared states relaxed and with the full k-points, this state lies 273 meV per Cr below parallel spins. The list leaves out further states, from +13.0 up."]}}